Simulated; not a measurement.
{"formula": "CrTiV2O10", "space_group": "P-4m2", "property": "effective masses", "method": {"name": "r²SCAN+rVV10 without spin–orbit coupling or phonons, as the bare bands' conductivity masses, averaged over each edge's carriers at 300 K", "program": "The DFT code and BoltzTraP2 26.3.1", "known_error": "In our tests against HSE06 with spin–orbit coupling, r²SCAN's mean masses were 8% off for the electrons of 12 semiconductors and 13% off for the holes of nine, which were mostly too light."}, "notes": ["A carrier's mass is the harmonic mean over directions.", "The distance to the next band is the least at one k-point, among the states within 0.1 eV of the edge.", "The remaining notes are on the crystal's structure and ground state.", "The gap in r²SCAN+rVV10 is typically 20 to 30% too narrow, by our tests."], "values": {"electron_mass_mₑ": 2.0, "electron_masses_by_direction_mₑ": {"in the ab plane": 1.5, "along c": 5.0}, "electron_density_of_states_mass_mₑ": 2.2, "effective_density_of_conduction_states_at_300_K_per_cm3": 8.1e+19, "conduction_bottom_at": "Γ", "distance_to_the_next_conduction_band_eV": 0.11, "hole_mass_mₑ": 2.3, "hole_masses_by_direction_mₑ": {"in the ab plane": 2.0, "along c": 3.2}, "hole_density_of_states_mass_mₑ": 2.6, "effective_density_of_valence_states_at_300_K_per_cm3": 1.1e+20, "valence_top_at": "Γ", "distance_to_the_next_valence_band_eV": 0.0}, "structure": {"cell": {"a": 6.54, "c": 4.124}, "sites": [["Cr", "1a", 0, 0, 0], ["Ti", "1b", 0.5, 0.5, 0], ["V", "2g", 0, 0.5, 0.1409], ["O", "2g", 0, 0.5, 0.7561], ["O", "4j", 0.2039, 0, 0.7701], ["O", "4k", 0.2672, 0.5, 0.243]], "relaxed_in": "r²SCAN+rVV10", "starting_structure": "a calculated one from the Materials Project"}, "ground_state": {"method": "r²SCAN+rVV10", "program": "dft", "energy_above_hull_meV_per_atom": 88, "magnetic_order": "none"}, "run_times": {"this_property": ["r²SCAN+rVV10 single point with band energies (14 atoms, 48 k-points, bands at 42 k-points): 15 s on 4 vCPUs (AMD EPYC).", "r²SCAN+rVV10 single point with band energies, 4 runs (14 atoms, 48 k-points): from 12 s (bands at 182 k-points) to 19 s (bands at 320 k-points) on 16 vCPUs (AMD EPYC), summing to 58 s.", "BoltzTraP2, band interpolation and Boltzmann transport (14 atoms, 5 bands, 429 irreducible k-points): 6 s on 4 vCPUs (AMD EPYC).", "Together these used 17 vCPU-minutes."]}}